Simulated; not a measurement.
{"formula": "Ge3SeS2", "space_group": "P2_1/m", "property": "point defect", "of": {"defect": "V on Ge's site", "site": ["Ge", "2e", 0.255, 0.25, 0.4931]}, "method": {"name": "HSE06 supercell at one k-point, with the atoms held where r²SCAN+rVV10 left them after a search in PBEsol, and corrected for its size", "program": "VASP 6.6.1, with our DFT code for the band gap and the permittivities, and pydefect 0.10.1 for the correction", "known_error": "Twelve levels of V to Ni in five semiconductors, none an oxide or halide, lay 0.2 eV too near the valence band on average and up to 0.75."}, "notes": ["Charges from +3 to −3 were calculated, in a supercell of 72 atoms whose images lie 11.6 Å apart. There, at one mean-value k-point, away from Γ, VASP relaxed 47 defect structures with PBEsol, and then, with r²SCAN+rVV10, the best at each charge that the defect held. A relaxation stops, often at its first step in the second functional, once it is predicted to gain under 4 meV more in the first or 8 meV in the second, and that gain is counted. One that runs out of steps may have up to 50 meV left. The size correction (after Kumagai and Oba) uses a static permittivity of 18 to 32 by axis. Of three sites it is on the one that is lowest at a charge of +3, by 0.02 and 0.33 eV in PBEsol. Its other charges were started only there, and on another site its levels may differ.", "Only the nearest neighbours are listed, so longer bonds may be left out."], "caution": "Some of these results are doubtful; see the notes after them.", "values": {"host_band_gap_eV": 0.9, "stable_charges": [0, -2], "transition_levels": [{"charges": "0/-2", "above_valence_band_eV": 0.84, "below_conduction_band_eV": 0.06}]}, "structure": {"cell": {"a": 5.785, "b": 3.664, "c": 12.435, "beta": 98.87}, "sites": [["Ge", "2e", 0.1215, 0.25, 0.1519], ["Ge", "2e", 0.255, 0.25, 0.4931], ["Ge", "2e", 0.3393, 0.25, 0.8312], ["Se", "2e", 0.5227, 0.25, 0.2841], ["S", "2e", 0.7333, 0.25, 0.9491], ["S", "2e", 0.9478, 0.25, 0.6117]], "relaxed_in": "r²SCAN+rVV10", "starting_structure": "a calculated one from the Alexandria database"}, "ground_state": {"method": "r²SCAN+rVV10", "program": "our DFT code", "energy_above_hull_meV_per_atom": 64, "magnetic_order": "none"}, "notes_on_the_results": {"notes": ["VASP then ran HSE06 on seven of the defect's structures and on the perfect cell, with the atoms held. Those are the states that were stable in r²SCAN or might become so, with any other spin that lay lowest in PBEsol but that neither of the two could hold, and the hybrid hasn't tested any other charge. The valence-band top is the perfect cell's highest level, moved by r²SCAN's step from its k-point to the true top, and the gap of 0.9 eV is HSE06's by our DFT code.", "As the Fermi level rises through the gap, the defect's charge goes from 0 to −2. (0/−2) lies 0.84 eV above the valence-band top and 0.06 eV below the conduction-band bottom. It takes more than one electron at once (negative U), and there the charge −1 lies 0.12 eV higher. No positive state was found to be stable in the gap (though the crossing (+1/0) lies only 0.18 eV inside the valence band).", "Counting from the valence-band top, the study from r²SCAN+rVV10's energies, in the same gap, has (0/−2) at 0.62 eV.", "At a charge of 0, with three unpaired electrons and 93% of the atoms' spin on one V, it has 3 S at 2.45 to 2.53 Å and 1 Se at 2.65 Å, where Ge had 3 S at 2.44 to 2.48 Å, and lies 0.5 Å off the site. At a charge of −2, with three unpaired electrons and 89% of the atoms' spin on one V, it has 3 S at 2.43 to 2.53 Å, 1 Se at 2.59 Å and 2 Ge at 2.65 Å, where Ge had 3 S at 2.44 to 2.48 Å, and lies 0.7 Å off the site, and 5 Ge atoms have moved 0.7 to 0.9 Å off their sites.", "In HSE06 some of the charge is in a band at a charge of +3 and +2, so those are left out.", "Where V has a partly filled d or f shell, its levels are less sure, since its structures and spins come from semilocal functionals, and a hybrid too can misplace such a shell. That near the conduction-band bottom, and at so high a charge, (0/−2) may not lie in the gap at all, given the error of the correction for the cell's size.", "The remaining notes are on the crystal's structure and ground state.", "At its size, the gap in r²SCAN+rVV10 is typically 20 to 40% too narrow, by our tests, and can be under half the real one."]}, "run_times": {"this_property": ["Our DFT code, r²SCAN single point, 2 runs (12 atoms): 9 s (40 k-points) and 20 s (144 k-points) on 4 vCPUs (AMD EPYC).", "Our DFT code, r²SCAN single point with band energies (12 atoms, 100 k-points, bands at 148 k-points): 15 s on 16 vCPUs (AMD EPYC).", "Our DFT code, r²SCAN single point with band energies, 2 runs (12 atoms, 100 k-points): 17 s (bands at 22 k-points) and 17 s (bands at 30 k-points) on 4 vCPUs (AMD EPYC).", "Our DFT code, HSE06 single point with band energies (12 atoms, 70 k-points, bands at 6 k-points): 3.4 min on 16 vCPUs (AMD EPYC).", "Our DFT code, r²SCAN single point with band energies (12 atoms, 70 k-points, bands at 4 k-points): 19 s on 4 vCPUs (AMD EPYC).", "Our DFT code, r²SCAN DFPT Γ-point phonons, permittivity and Born charges with their ground state (12 atoms, 100 k-points, further k-points of its own for the field's response): 1.7 min on 16 vCPUs (AMD EPYC).", "pydefect, finite-size charge corrections, 57 runs: 2 to 3 s each on 4 vCPUs, summing to 2.1 min.", "Its runs, timed or not, include those on the perfect crystal, and the semilocal search for the defect's structures."]}}